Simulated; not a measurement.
{"formula": "CuMnP2S6", "space_group": "C2", "property": "effective masses", "method": {"name": "r²SCAN+rVV10 without spin–orbit coupling or phonons, as the bare bands' conductivity masses, averaged over each edge's carriers at 300 K", "program": "The DFT code and BoltzTraP2 26.3.1", "known_error": "We have no test on magnets, whose masses depend strongly on the functional."}, "notes": ["The layers lie in the ab plane.", "A carrier's mass is the harmonic mean over directions.", "The distance to the next band is the least at one k-point, among the states within 0.1 eV of the edge.", "The masses are averaged over magnetic domains.", "The moments are held in their order, which a real crystal may have lost at 300 K. Another order, even of nearly the same energy, can halve or double a heavy mass.", "The remaining notes are on the crystal's structure and ground state.", "r²SCAN+rVV10 can choose the wrong magnetic order, or give one to a crystal that really has none."], "caution": "Some of these results are doubtful; see the notes after them.", "values": {"electron_mass_mₑ": 1.6, "electron_masses_by_direction_mₑ": {"along a": 1.1, "along b": 1.2, "normal to the ab plane": 7.7}, "electron_mass_within_layers_mₑ": 1.1, "electron_density_of_states_mass_mₑ": 3.6, "effective_density_of_conduction_states_at_300_K_per_cm3": 1.7e+20, "distance_to_the_next_conduction_band_of_its_spin_eV": 1.57, "hole_mass_mₑ": 2.3, "hole_masses_by_direction_mₑ": {"along b": 1.3, "at 20° from the normal to the bc plane": 2.9, "at 13° from [10−1]": 4.5}, "hole_mass_within_layers_mₑ": 1.9, "hole_density_of_states_mass_mₑ": 5.0, "effective_density_of_valence_states_at_300_K_per_cm3": 2.8e+20, "distance_to_the_next_valence_band_of_its_spin_eV": 0.05}, "structure": {"cell": {"a": 6.034, "b": 10.13, "c": 6.846, "beta": 109.54}, "sites": [["Cu", "2a", 0, 0, 0], ["Mn", "2a", 0, 0.6558, 0], ["P", "4c", 0.0536, 0.3279, 0.1695], ["S", "4c", 0.245, 0.4925, 0.2601], ["S", "4c", 0.2449, 0.8306, 0.2328], ["S", "4c", 0.2386, 0.1573, 0.2466]], "relaxed_in": "r²SCAN+rVV10", "starting_structure": "a calculated one, made by putting other elements into a structure from the Materials Project or the Crystallography Open Database and relaxing it with the learned potential PET-OMat"}, "ground_state": {"method": "r²SCAN+rVV10", "program": "dft", "energy_above_hull_meV_per_atom": 25, "magnetic_order": "antiferromagnetic"}, "notes_on_the_results": {"notes": ["The gap of these bands, 0.22 eV, is well under HSE06's, 1.04, but HSE06 can overstate the gaps of such compounds, so either may be the nearer.", "The real crystal may be a metal, without these band edges.", "The magnetic cell is twice as large as the crystal's primitive cell. That folds the bands, so the next band can be the same one, brought from another wavevector.", "The remaining notes are on the crystal's structure and ground state.", "Calculated moments can open a gap as narrow as this crystal's in one that is really a metal, as r²SCAN's do in TaSe₂, though a real gap may also be wider."]}, "run_times": {"this_property": ["r²SCAN+rVV10 single point with band energies, 6 runs (20 atoms, 256 k-points, spin-polarised): from 1.7 min (bands at 1 k-point) to 3.6 min (bands at 276 k-points) on 16 vCPUs (AMD EPYC), summing to 16 min.", "BoltzTraP2, band interpolation and Boltzmann transport (20 atoms, 8 bands, 612 irreducible k-points): 7 s on 4 vCPUs (Intel Xeon).", "Together these used 4.3 vCPU-hours."]}}